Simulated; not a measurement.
{"fragment": "Al(CH3)F", "formula": "AlCH3F", "face": "RuAl(100)", "about": "Part of a network of reactions for the thermal atomic layer deposition of RuAl on itself. The slab was cut from the crystal at rev-vdW-DF2's lattice (a = 2.993 Å), and is 8.8 Å thick, with its lowest 57% of atoms held and Al outermost. In rev-vdW-DF2 it had the lowest surface energy of 8 endings of 5 low-index faces that aren't polar, each in its smallest cell, at chemical potentials midway between those of the film's equilibria with its two neighbouring solids. In rev-vdW-DF2's tests of this slab with Cl, CO and an adatom, a finer k-mesh than the energies' moved an energy of adsorption by up to 0.02 eV (0.9%), a wider cell (where the site was the same) by 0.02 eV (0.9%), and more held layers by 0.02 eV (1.2%), where the percentages are of those energies' mean size.", "method": "Plane-wave PAW DFT. rev-vdW-DF2 made the structures and vibrations, from starts that learned potentials proposed, and r²SCAN+rVV10, optB88-vdW and RPBE are single points on those structures. optB88-vdW is close kin to rev-vdW-DF2, so their agreement shows little, and RPBE has no dispersion, so it binds large fragments too weakly. A star marks what is adsorbed. Each fragment is alone in its cell on a clean face, where a film that grows is crowded and rough. Energies are electronic, with no zero-point energy unless they say so. The slab is Al48Ru36, with its lowest 48 atoms held, in a cell of 1.07 nm² by 27.5 Å, with a dipole correction. Its k-mesh is 2×2 shifted for structures and 3×3 for energies, which are extrapolated from a Gaussian smearing of 0.2 eV. Each energy had a search for lower electronic states. rev-vdW-DF2's also tested for a magnet, and the other methods have spin only where it found one. Free molecules and solids were relaxed in rev-vdW-DF2 too, in cells and meshes of their own, and each method has one cutoff for them and the slab. Atoms count as bonded within 1.22 times the sum of their covalent radii plus 0.1 Å, and hollows of different stacking aren't told apart. Wavenumbers are with the slab held still, so by the reduced mass the stretch of a bond to one of its atoms is too low, by up to about half where that atom is much the lighter.", "search": "The learned potential PET-MAD relaxed 112 starts, which were made by docking it at random sites. It then tried 64 changes to the lowest. Another learned potential relaxed 144 more starts. DFT relaxed 4 of the proposed structures.", "known_errors": ["Against 9 binding energies of H, O and small molecules on Ru, Rh and Ir, derived from measurements, the mean absolute error was 0.33 eV (29% of the mean size) in rev-vdW-DF2, 0.49 (43%) in r²SCAN+rVV10, 0.33 (29%) in optB88-vdW and 0.29 (25%) in RPBE. In rev-vdW-DF2, all of them were too strong. RPBE's error is mostly that of NH₃ and two alkanes, which it binds too weakly or not at all. In rev-vdW-DF2, 7 differences between them of over 0.2 eV (0.61 on average) were 25% off, and 100% had the right sign. So rev-vdW-DF2 missed our pass mark (0.2 eV and 25%, with differences under 50% off and 85% right in sign). Trends between faces are barely tested. No measured case had a halogen, a precursor or a large ligand, or was on Mo or a compound.", "In all 26 whole reactions that were checked against tabulated enthalpies (of metal halides, carbonyls and RuO₄), all four methods put the way from the gaseous precursor to the film too far uphill, by a mean 1.6 to 1.9 eV a molecule (47% to 57% of the mean size). Their spread doesn't show this error, and how it's shared among the steps is unknown.", "A random 75 early fragments were searched again, about three times as hard and from another seed. In rev-vdW-DF2 that found a state over 0.1 eV lower (3% of a mean formation energy) in 6 of them, by at most 0.8 eV. The larger ones among them had had about 50 to 65 starts on PET-MAD, where later ones have 112."], "first_starts_that_became_something_else_on_PET-MAD": {"AlF* + CH3*": 2}, "formation_energy_eV": {"reaction": "Al(solid) + CH4(g) + HF(g) → Al(CH3)F* + H2(g)", "rev-vdW-DF2": -1.61, "r²SCAN+rVV10": -1.67, "optB88-vdW": -1.86, "RPBE": -1.08, "range": "0.78 eV, 50% of their mean size (0.25 eV without RPBE)", "signs": "agree"}, "in_rev-vdW-DF2": {"bonded": "Al to 4 Al and 1 Ru; F to 1 Al", "bonds_to_the_slab_Å": {"Al1–Ru(s)": [2.44], "Al1–Al(s)": [2.68, 2.84, 2.84, 2.95], "F6–Al(s)": [1.9]}, "own_bonds_Å": {"Al1–C2": 1.96, "C2–H3": 1.1, "C2–H4": 1.1, "C2–H5": 1.1, "Al1–F6": 1.84}, "bader_charge_e": 0.28, "bader_charges_e": {"Al1": 1.97, "C2": -0.72, "H3": 0.0, "H4": -0.01, "H5": 0.0, "F6": -0.97}, "work_function_eV": {"clean": 3.36, "with_it": 3.5}, "d_band_centre_of_the_bonded_atoms_when_clean_eV": -1.24, "largest_move_of_a_slab_atom_Å": 0.54, "poses_and_their_eV_above_it_on_the_structures_mesh": [["Al to 4 Al and 1 Ru; F to 1 Al", 0.0], ["Al to 4 Al and 1 Ru; C to 1 Al; F to 1 Al", 0.29]], "structure_Å": "Al1 0.00 0.00 1.71; C2 0.16 -0.83 3.49; H3 -0.78 -0.70 4.05; H4 0.37 -1.91 3.43; H5 0.96 -0.35 4.07; F6 -0.35 1.78 2.03; Ru(s) 0.03 -0.13 -0.72; Al(s) -0.42 2.15 0.17; Al(s) 2.28 0.32 0.05; Al(s) -2.23 -0.59 0.05; Al(s) 0.47 -2.38 0.03"}, "run_times": ["a search for a fragment's poses with the learned potential PET-MAD (90 atoms): 509 s on 16 vCPUs (AMD EPYC).", "relaxations with a learned potential, and not DFT (90 atoms): 16 s on one shared H100.", "rev-vdW-DF2 relaxation of a slab, 5 runs (84 to 90 atoms): 28 to 346 s each on 16 vCPUs (AMD EPYC).", "rev-vdW-DF2 single point on a slab, with a search for lower electronic states, 3 runs (84 to 90 atoms): 16 to 376 s each on 16 vCPUs (AMD EPYC, Intel Xeon).", "r²SCAN+rVV10 single point on a slab, with a search for lower electronic states, 2 runs (84 to 90 atoms): 105 to 186 s each on 16 vCPUs (AMD EPYC, Intel Xeon).", "optB88-vdW single point on a slab, with a search for lower electronic states, 2 runs (84 to 90 atoms): 30 to 42 s each on 16 vCPUs (AMD EPYC).", "RPBE single point on a slab, with a search for lower electronic states, 2 runs (84 to 90 atoms): 25 to 42 s each on 16 vCPUs (AMD EPYC).", "rev-vdW-DF2 force constants of an adsorbate by finite differences in the DFT code (90 atoms): 671 s on 16 vCPUs (AMD EPYC)."]}